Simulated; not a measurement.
{"formula": "ScZr2Ru", "space_group": "Immm", "property": "relaxed structure and formation energy", "method": {"name": "r²SCAN", "program": "dft", "known_error": "On alloys and other crystals with few anions or none in our tests, it missed measured formation enthalpies by 0.05 eV per atom and volumes by 1.5% on average. Its competing phases and elements may have used any of our builds. Put on one zero, their energies agreed within 0.13 meV per atom in nine of ten, but about one magnetic run in fifty ended in another state."}, "notes": ["A learned potential took the relaxation's first steps, and DFT finished it. No distortion of lower symmetry was looked for, except any that an order of spins or orbitals brings, so the crystal may be unstable against one.", "The hull is built from a list of measured and predicted phases of these elements, in the same method. Most of those were relaxed by a learned potential and then loosely by DFT, which in a few left the potential's cell as it was.", "In our tests the cohesive energies of 22 transition metals missed by 0.4 eV per atom on average, and a compound carries its elements' errors in proportion.", "The states at the Fermi level are averaged over about 0.1 eV.", "The formation energy is relative to hcp Sc (ferromagnetic in r²SCAN, unlike the real metal; the moments lower that metal by about 40 meV per Sc atom), ω-Zr (lower in r²SCAN than its usual form) and hcp Ru.", "Our list of phases has no other structure of this formula, so none was compared."], "values": {"formation_energy_eV_per_atom": -0.361, "energy_above_hull_meV_per_atom": 19, "cohesive_energy_eV_per_atom": 5.79, "band_gap_eV": 0.0, "states_at_fermi_level_per_eV_per_atom": 0.62, "unenhanced_sommerfeld_coefficient_mJ_per_K2_per_mol_of_atoms": 1.45, "density_g_per_cm3": 6.7, "volume_Å3_per_atom": 20.36, "magnetic_order": "none", "dimensions_of_bonding": 3, "is_polar": false, "nearest_neighbours_Å": {"Zr–Ru": 2.67, "Sc–Ru": 2.98}, "neighbours": {"Sc": "4 Ru at 2.98 Å, 8 Zr (4 at 3.22 and 4 at 3.31 Å) and 2 Sc at 3.35 Å", "Zr": "2 Ru at 2.67 Å (78° apart), 6 Zr (4 at 3.08 and 2 at 3.35 Å) and 4 Sc (2 at 3.22 and 2 at 3.31 Å)", "Ru": "4 Zr at 2.67 Å and 4 Sc at 2.98 Å"}, "shortest_distances_of_other_pairs_Å": {"Ru–Ru": 3.35}, "lowest_mixture_of_other_formulas": [{"formula": "ScZr8", "space_group": "P6/mmm", "share_of_atoms": 0.411, "formation_energy_eV_per_atom": -0.02, "structure_is_by_analogy": true}, {"formula": "ScZr5Ru6", "space_group": "Cmmm", "share_of_atoms": 0.323, "formation_energy_eV_per_atom": -0.735, "structure_is_from": "Alexandria"}, {"formula": "Sc2Ru", "space_group": "I4/mmm", "share_of_atoms": 0.266, "formation_energy_eV_per_atom": -0.506, "structure_is_from": "OQMD"}], "energy_above_that_mixture_meV_per_atom": 19}, "structure": {"cell": {"a": 3.352, "b": 4.926, "c": 9.866}, "sites": [["Sc", "2a", 0, 0, 0], ["Zr", "4j", 0.5, 0, 0.289], ["Ru", "2c", 0.5, 0.5, 0]], "relaxed_in": "r²SCAN", "before_relaxation": {"source": "a calculated one from the Alexandria database", "space_group": "Immm", "cell": {"a": 3.354, "b": 4.932, "c": 9.901}, "sites": [["Sc", "2a", 0, 0, 0], ["Zr", "4j", 0.5, 0, 0.2868], ["Ru", "2c", 0.5, 0.5, 0]]}}, "notes_on_the_results": {"notes": ["No lower state came from starting with parallel or opposed spins."]}, "run_times": {"relaxation_and_ground_state": ["The learned potential PET-MAD, first guess at the structure, which DFT may not use (4 atoms): 13 s on 4 vCPUs (Intel Xeon).", "r²SCAN single point, 10 runs: from 5 s (4 atoms, 432 k-points, light settings) to 18 s (8 atoms, 216 k-points, spin-polarised, light settings) on 4 vCPUs, summing to 1.7 min.", "r²SCAN single point (8 atoms, 240 k-points, spin-polarised, light settings): 8 s on 16 vCPUs (AMD EPYC).", "r²SCAN relaxation (4 atoms, 480 k-points, 7 steps): 15 s on 4 vCPUs (Intel Xeon).", "r²SCAN relaxation (4 atoms, 2,560 k-points, 5 steps): 12 s on 16 vCPUs (AMD EPYC).", "r²SCAN single point with band energies (4 atoms, 540 k-points, bands at 408 k-points): 10 s on 4 vCPUs (AMD EPYC).", "Together these used 15 vCPU-minutes."]}}